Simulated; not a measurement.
{"film": "amorphous In–Ga oxide (In:Ga = 1:5)", "defect": "an oxygen vacancy", "series": "Oxygen vacancies in amorphous In–Ga oxide (In:Ga = 1:5), from site to site", "method": "Plane-wave PAW DFT in our DFT code, at the one k-point (¼, ¼, ¼) and at the film's own fixed lattice. r²SCAN found the structures, with the middle of a smooth cutoff at 330 eV in the searches and then at 540 eV. HSE06, DD-PBE0 and HISS are single points at those structures, at 510 eV. DD-PBE0 has 1/ε∞ = 0.298 of exact exchange, by the film's calculated ε∞, and HISS is a double range-separated hybrid. An even number of electrons was relaxed without spin, and then tested for a lower magnetic state in r²SCAN, but in the hybrids only at saddles with a narrow gap. \"HSE06, relaxed\" is no single point, but has each structure converged again in HSE06. At each charge DFT relaxed starting structures about the site, and for a full shell that stayed there a learned potential proposed more. The lowest form at the site was taken, which needn't be the lowest in the cell. Where hops were searched, it then settled, step by step, into any lower minimum that it reaches with its electrons kept, either over less than 0.2 eV or, if that minimum is no hop away, by a way no higher than its lowest hop. Values are for the settled form unless they say otherwise. A vacancy lies at that O site of the perfect film which is left over when all O are matched to those by the least movement, so it can move while trapped electrons stay on some of the same metals. An ionised one often settles at another site, and its main level then includes that move. Annealing, which wasn't done, would let an ionised one find lower sites and the glass close up further about it, and so raise its levels. A formation energy has the Fermi level at the conduction edge, counts O from ½O₂ and H from ½H₂ at rest, and has Kumagai and Oba's correction for a charge's images. A level (q/q′) is the Fermi level at which those charges tie. Levels are counted from the same method's conduction edge in the perfect cell, with its atoms at rest, so a negative one is in the gap and a positive one in the band. That edge is at Γ, from a 2×2×2 mesh. Electrons that spread over more than a quarter of the atoms are the band's, and give no value. Atoms' shares and charges, lengths and harmonic wavenumbers are r²SCAN's. A free energy adds the ideal gas and three modes for each atom that comes or goes, and no other change in the film's vibrations or edges. To see whether the glass itself had relaxed, each full shell's form was undone, with any missing O put back in the best of up to 25 holes. A form one hop away wasn't, and may include such a gain. It's the end of one of the lowest few hops, and others may end lower. In, Ga and Zn count as bonded to O within 2.65, 2.35 and 2.5 Å, and to H within 2.45, 2.2 and 2.25. A bond to O is broken or made if it passes that by 0.15 Å on both sides. Coordinates are in Å from the O, the vacant site, the H or the middle of two H.", "film's_making": "The film is modelled by 8 cubic, periodic and stoichiometric cells of 180 atoms, with no surface and no hydrogen of their own. A learned potential cooled each from a melt, at 10 K/ps from 1,900 to 700 K, at no pressure. r²SCAN relaxed the cells to zero pressure, though a cube keeps a shear stress of about 1 GPa, and aged them: it put a vacancy (neutral, and +2) or a proton at each O, or a hydride beside each metal atom, relaxed, undid that and relaxed again, and kept any form that was over 0.04 eV lower with no O–O or metal–metal bond. A wider search can still find lower ones. A sputtered or ALD film isn't made so, and its structure may differ.", "known_errors": "At 34 sites r²SCAN's search was repeated with twice the effort and another seed. Of their 60 forms, 49 kept their energy within 0.05 eV. Seven came out lower, by up to 0.4 eV (about 30% of r²SCAN's gap), and four higher, by up to 0.75. Forms in five compositions were relaxed again in cells eight times as large, in r²SCAN at the lower cutoff and with no new search. Some bare vacancies then gave their electrons to the band, and fell by 0.4 to 1.5 eV (30% of r²SCAN's gap or more), so the small cell can hold forms that a film wouldn't. They were all three neutral ones whose filled level lay within 0.3 eV of the conduction edge, three of 13 from there to 0.7, and seven of nine at +1 within 0.6, but none of 13 deeper forms. With electrons kept at the defect, 39 levels moved by 0.05 eV (root mean square; 4% of that gap), and 81 formation energies by 0.06, but 20 others, in which more than five atoms move over 0.5 Å, by 0.18 (15%). At the same structures, 16 r²SCAN levels differed in VASP by 0.04 eV, and 40 formation energies by 0.07 (root mean squares; 3 and 5% of the gap). From each method's conduction edge, 29 levels lay on average 0.57 eV higher in r²SCAN than in the RPA with G₀W₀'s edge, and 0.40 higher in HSE06 (19 and 14% of G₀W₀'s gap). DD-PBE0's and HISS's differed from the RPA's by 2 and 5% of it (root mean squares), though their gaps are 17% wider. Where the ionised vacancy barely stays at its site, how far it settles depends on the search. ", "lab_check": "We found no measured thermodynamic level or formation energy of this defect in an amorphous film, so those and their trends with composition are unchecked. In crystalline ZnO, each method makes the vacancy deep, with no stable +1 charge, as is observed. Its filled level's depth there was 32% (1.0 eV) less than its absorption peak's energy in HSE06, which misses our bar of 0.8 eV, and 9 to 11% less in DD-PBE0 and HISS. With no bar set, 53 neutral vacancies' filled levels in amorphous InGaZnO₄ were compared with the mean optical depths of states in two sorts of transistor, which were put down to vacancies only by comparison with DFT. On average HSE06's were 17 and 31% too shallow, DD-PBE0's 36 and 13% too deep, and HISS's within 15%. HSE06's gap of amorphous InGaZnO₄ is 21% under measured ones, and DD-PBE0's and HISS's are 8 to 9% over.", "cell": {"atoms": "In12 Ga60 O108", "side_Å": 12.98, "film's_density_g/cm³": 5.5}, "site": "cell 2, site 98 (Ga3), an O that was chosen at random, apart from its cell's others", "that_O_in_the_perfect_film": {"its_metals_(and_how_many_O_each_has)": "Ga at 1.87 Å (4 O), Ga at 1.91 Å (5 O), Ga at 1.92 Å (5 O)", "Bader_charge_e": -1.3, "electron's_potential_energy_over_the_mean_at_O_eV": -0.03, "atoms_within_3.5_Å_xyz": "O 0.00 0.00 0.00; Ga -1.04 -0.68 1.39; Ga 0.87 1.69 0.13; Ga -0.46 -0.93 -1.62; O -2.53 0.37 0.65; O 0.15 -2.57 -0.74; O 2.57 0.75 0.36; O -1.26 0.65 -2.30; O -0.72 2.92 -0.13; O -0.34 -0.19 3.01; O 0.89 2.30 1.94; Ga -2.16 2.17 0.83; O 1.46 1.25 -2.55; O -1.19 -2.50 1.71; O 0.88 -1.36 -2.87; Ga 1.98 -2.69 -1.05"}, "cell's_gap_eV": {"r²SCAN": 2.07, "HSE06": 3.18, "DD-PBE0": 4.38, "HISS": 4.22, "HSE06, relaxed": 3.21}, "calculated_static_permittivity_in_the_correction": 11.8, "charges": [{"charge": "+2", "starting_structures": "28", "film's_change": {"furthest_move": "Ga by 1.38 Å", "move_over_0.5_Å": "6 Ga and 4 O", "bonds_broken": "1 In–O and 3 Ga–O", "bonds_made": "6 Ga–O"}, "atoms_within_3.5_Å_xyz": "O 1.78 0.31 0.44; Ga 1.09 1.98 0.32; O 0.07 -2.27 -0.83; O -2.37 0.36 0.60; Ga -0.58 -1.21 -2.19; O -1.24 0.52 -2.25; Ga -1.62 -0.78 1.91; O -0.64 2.86 -0.09; O -0.26 -0.25 3.05; O 1.55 1.41 -2.36; Ga -2.11 2.19 0.88; O 0.82 2.55 2.05; Ga 1.91 -2.59 -1.04; O -1.32 -2.59 1.78; O 0.88 -0.96 -3.21", "formation_energy_eV": {"r²SCAN": 3.0, "HSE06": 3.3, "DD-PBE0": 4.38, "HISS": 4.48, "HSE06, relaxed": 3.33}, "of_which_the_images'_correction_in_r²SCAN_eV": 0.46}, {"charge": "+1", "starting_structures": "5, of which 5 gave electrons to the conduction band", "no_form": "r²SCAN found none here, and the hybrids weren't tried."}, {"charge": "0", "starting_structures": "34, of which 8 gave electrons to the conduction band", "trapped_electrons": {"of_the_highest_filled_level": "Ga with 3 O has 20% (and gains 0.64 e), Ga with 4 O has 17% (and gains 0.53 e)", "closest_of_those_metals": "Ga–Ga at 2.44 Å, against 3.08 in the perfect film"}, "film's_change": {"furthest_move": "O by 0.96 Å", "move_over_0.5_Å": "1 O and 3 Ga", "bonds_broken": "2 Ga–O", "bonds_made": "3 Ga–O"}, "atoms_within_3.5_Å_xyz": "Ga -0.87 -0.76 0.91; O 1.76 0.25 0.41; Ga -0.60 -0.87 -1.51; Ga 0.95 1.90 0.22; O -0.44 0.00 2.57; O -2.56 0.43 0.51; O -1.27 0.79 -2.23; O -0.65 2.90 -0.10; O 0.23 -2.81 -1.09; O 0.75 -1.08 -2.86; O -1.02 -2.54 1.59; O 1.45 1.41 -2.44; Ga -2.16 2.16 0.86; O 0.97 2.47 1.99", "trapped_electrons'_Kohn–Sham_level_eV": {"r²SCAN": -1.23, "HSE06": -1.95, "DD-PBE0": -3.02, "HISS": -2.62, "HSE06, relaxed": -1.98}, "formation_energy_eV": {"r²SCAN": 3.93, "HSE06": 3.81, "DD-PBE0": 3.95, "HISS": 4.3, "HSE06, relaxed": 3.81}}], "level_(+2/0)_from_the_conduction_edge_eV": {"r²SCAN": 0.47, "HSE06": 0.26, "DD-PBE0": -0.22, "HISS": -0.09, "HSE06, relaxed": 0.24}, "stable_charge_at_the_conduction_edge,_before_any_hop": {"r²SCAN": "+2", "HSE06": "+2", "DD-PBE0": "0", "HISS": "0", "HSE06, relaxed": "+2"}, "those_methods_agree_on_it": false, "notes": ["At charge +2, it settled further once its search was pooled with another in this cell.", "At charge +2, the film doesn't go back once the defect is undone, but in r²SCAN stays 0.46 eV over where it began."], "note_on_the_runs": "A run of rough relaxations has up to four, with the time of all and the steps of the longest.", "run_times": ["rough r²SCAN relaxations of a search, in our DFT code, 43 runs (179 to 180 atoms): 100 to 2,315 s each on 4 vCPUs (AMD EPYC, AMD EPYC 9755, Intel Xeon).", "relaxations with a learned potential, and not DFT, 2 runs (179 atoms): 7 to 8 s each on one shared H100.", "r²SCAN relaxation and single point, in our DFT code, 4 runs (179 to 180 atoms): 292 to 510 s each on 8 vCPUs (AMD EPYC 9755, Intel Xeon).", "single points in HSE06, DD-PBE0, HISS, with the search for lower states, in our DFT code, 3 runs (179 to 180 atoms): 39 to 66 s each on one H100.", "HSE06 relaxation and single point, in our DFT code, 3 runs (179 to 180 atoms): 23 to 25 s each on one H100.", "the molecule O₂ in each method, in our DFT code (2 atoms): 52 s on one H200.", "r²SCAN force constants by finite differences, in our DFT code (180 atoms): 570 s on 8 vCPUs (Intel Xeon).", "single points in r²SCAN, HSE06, DD-PBE0, HISS, with the search for lower states, in our DFT code (180 atoms): 142 s on one H100.", "single points in HSE06, with the search for lower states, in our DFT code (180 atoms): 39 s on one H100."]}